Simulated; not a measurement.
{"series": "Ions by the loss of OH from SnCl(OH)ₙ, in the gas", "what_changes": "the number of OH ligands, n", "about": "These values are gathered from the members' own records, and the series may have further members that aren't given here. A pair of members is compared in the methods that have both. The methods disagree on it if two put it in opposite orders, each by more than any stated margin, and it's otherwise too close to tell if one is within that margin. Signs are counted likewise. A percentage is null where the mean size is within the margin. Agreement between methods doesn't show that they're right.", "quantities": [{"quantity": "the threshold at 0 K of dissociative attachment, with the electron on what is lost, in eV", "methods_and_checks": ["A threshold is the least energy that an electron has to bring for the parts at rest, with no barrier or resonance calculated, and a negative one means that the step gives out energy. Single points in PySCF, in a triple-zeta basis with diffuse functions (quadruple zeta for CCSD(T)), on ωB97X-D3(BJ) structures, with a shared spin–orbit shift and, unless the value is vertical, zero-point energy. A member may never have been made. Each ion has the lowest form that any start reached. Other isomers weren't searched for, and may lie lower. Thresholds of attachment aren't checked against measurements."], "members": [{"member": "e⁻ + SnCl(OH) → SnCl + OH⁻", "ωB97M-V": 2.27, "PBE0-D3(BJ)": 2.3, "r²SCAN-D4": 2.34, "B2GP-PLYP-D3(BJ)": 2.26, "CCSD(T)": 2.26}, {"member": "e⁻ + SnCl(OH)2 → SnCl(OH) + OH⁻", "ωB97M-V": 0.04, "PBE0-D3(BJ)": 0.18, "r²SCAN-D4": 0.26, "B2GP-PLYP-D3(BJ)": -0.05, "CCSD(T)": -0.02}, {"member": "e⁻ + SnCl(OH)3 → SnCl(OH)2 + OH⁻", "ωB97M-V": 1.98, "PBE0-D3(BJ)": 1.94, "r²SCAN-D4": 1.88, "B2GP-PLYP-D3(BJ)": 1.93, "CCSD(T)": 2.04}], "agreement": {"margin": 0.05, "all methods": {"on_each_member's_sign": {"agree": 2, "disagree": 0, "too_close_to_tell": 1}, "on_each_pair's_order": {"agree": 3, "disagree": 0}}, "PBE0-D3(BJ) against ωB97M-V": {"on_each_member's_sign": {"agree": 2, "disagree": 0, "too_close_to_tell": 1}, "on_each_pair's_order": {"agree": 3, "disagree": 0}, "mean_difference": 0.0433, "mean_absolute_difference_as_percent_of_the_mean_size": 4.9, "mean_absolute_difference_in_changes_between_members_as_percent_of_their_mean_size": 8.1}, "r²SCAN-D4 against ωB97M-V": {"on_each_member's_sign": {"agree": 2, "disagree": 0, "too_close_to_tell": 1}, "on_each_pair's_order": {"agree": 3, "disagree": 0}, "mean_difference": 0.0633, "mean_absolute_difference_as_percent_of_the_mean_size": 9.1, "mean_absolute_difference_in_changes_between_members_as_percent_of_their_mean_size": 14.3}, "B2GP-PLYP-D3(BJ) against ωB97M-V": {"on_each_member's_sign": {"agree": 2, "disagree": 0, "too_close_to_tell": 1}, "on_each_pair's_order": {"agree": 3, "disagree": 0}, "mean_difference": -0.05, "mean_absolute_difference_as_percent_of_the_mean_size": 3.5, "mean_absolute_difference_in_changes_between_members_as_percent_of_their_mean_size": 3.6}, "CCSD(T) against ωB97M-V": {"on_each_member's_sign": {"agree": 2, "disagree": 0, "too_close_to_tell": 1}, "on_each_pair's_order": {"agree": 3, "disagree": 0}, "mean_difference": -0.00333, "mean_absolute_difference_as_percent_of_the_mean_size": 3.0, "mean_absolute_difference_in_changes_between_members_as_percent_of_their_mean_size": 5.4}}}, {"quantity": "the threshold at 0 K of dissociative ionisation, in eV", "methods_and_checks": ["A threshold is the least energy that an electron has to bring for the parts at rest, with no barrier or resonance calculated, and a negative one means that the step gives out energy. Single points in PySCF, in a triple-zeta basis with diffuse functions (quadruple zeta for CCSD(T)), on ωB97X-D3(BJ) structures, with a shared spin–orbit shift and, unless the value is vertical, zero-point energy. A member may never have been made. Each ion has the lowest form that any start reached. Other isomers weren't searched for, and may lie lower. The check that follows covers only the members that are marked as within it. On 16 measured thresholds of dissociative ionisation (of halomethanes, three hydrides and three carbonyls), ωB97M-V is off by a mean of 0.25 eV (2.1%), which passes the limit of 3% that was set beforehand, as do its trends."], "members": [{"member": "e⁻ + SnCl(OH) → SnCl⁺ + OH + 2 e⁻", "ωB97M-V": 11.13, "PBE0-D3(BJ)": 11.07, "r²SCAN-D4": 11.19, "B2GP-PLYP-D3(BJ)": 11.13, "CCSD(T)": 11.2}, {"member": "e⁻ + SnCl(OH)2 → SnCl(OH)⁺ + OH + 2 e⁻", "ωB97M-V": 11.52, "PBE0-D3(BJ)": 11.41, "r²SCAN-D4": 11.48, "B2GP-PLYP-D3(BJ)": 11.49, "CCSD(T)": 11.61}, {"member": "e⁻ + SnCl(OH)3 → SnCl(OH)2⁺ + OH + 2 e⁻", "ωB97M-V": 11.97, "PBE0-D3(BJ)": 11.83, "r²SCAN-D4": 11.89, "B2GP-PLYP-D3(BJ)": 11.94, "CCSD(T)": 12.07}], "agreement": {"margin": 0.05, "all methods": {"on_each_member's_sign": {"agree": 3, "disagree": 0}, "on_each_pair's_order": {"agree": 3, "disagree": 0}}, "PBE0-D3(BJ) against ωB97M-V": {"on_each_member's_sign": {"agree": 3, "disagree": 0}, "on_each_pair's_order": {"agree": 3, "disagree": 0}, "mean_difference": -0.103, "mean_absolute_difference_as_percent_of_the_mean_size": 0.9, "mean_absolute_difference_in_changes_between_members_as_percent_of_their_mean_size": 9.5}, "r²SCAN-D4 against ωB97M-V": {"on_each_member's_sign": {"agree": 3, "disagree": 0}, "on_each_pair's_order": {"agree": 3, "disagree": 0}, "mean_difference": -0.02, "mean_absolute_difference_as_percent_of_the_mean_size": 0.5, "mean_absolute_difference_in_changes_between_members_as_percent_of_their_mean_size": 16.7}, "B2GP-PLYP-D3(BJ) against ωB97M-V": {"on_each_member's_sign": {"agree": 3, "disagree": 0}, "on_each_pair's_order": {"agree": 3, "disagree": 0}, "mean_difference": -0.02, "mean_absolute_difference_as_percent_of_the_mean_size": 0.2, "mean_absolute_difference_in_changes_between_members_as_percent_of_their_mean_size": 3.6}, "CCSD(T) against ωB97M-V": {"on_each_member's_sign": {"agree": 3, "disagree": 0}, "on_each_pair's_order": {"agree": 3, "disagree": 0}, "mean_difference": 0.0867, "mean_absolute_difference_as_percent_of_the_mean_size": 0.8, "mean_absolute_difference_in_changes_between_members_as_percent_of_their_mean_size": 3.6}}}, {"quantity": "the threshold at 0 K of dissociative attachment, with the electron on what remains, in eV", "methods_and_checks": ["A threshold is the least energy that an electron has to bring for the parts at rest, with no barrier or resonance calculated, and a negative one means that the step gives out energy. Single points in PySCF, in a triple-zeta basis with diffuse functions (quadruple zeta for CCSD(T)), on ωB97X-D3(BJ) structures, with a shared spin–orbit shift and, unless the value is vertical, zero-point energy. A member may never have been made. Each ion has the lowest form that any start reached. Other isomers weren't searched for, and may lie lower. Thresholds of attachment aren't checked against measurements."], "members": [{"member": "e⁻ + SnCl(OH) → SnCl⁻ + OH", "ωB97M-V": 2.68, "PBE0-D3(BJ)": 2.5, "r²SCAN-D4": 2.51, "B2GP-PLYP-D3(BJ)": 2.7, "CCSD(T)": 2.68}, {"member": "e⁻ + SnCl(OH)2 → SnCl(OH)⁻ + OH", "ωB97M-V": 0.69, "PBE0-D3(BJ)": 0.67, "r²SCAN-D4": 0.75, "B2GP-PLYP-D3(BJ)": 0.67, "CCSD(T)": 0.71}, {"member": "e⁻ + SnCl(OH)3 → SnCl(OH)2⁻ + OH", "ωB97M-V": 0.22, "PBE0-D3(BJ)": 0.21, "r²SCAN-D4": 0.21, "B2GP-PLYP-D3(BJ)": 0.19, "CCSD(T)": 0.32}], "agreement": {"margin": 0.05, "all methods": {"on_each_member's_sign": {"agree": 3, "disagree": 0}, "on_each_pair's_order": {"agree": 3, "disagree": 0}}, "PBE0-D3(BJ) against ωB97M-V": {"on_each_member's_sign": {"agree": 3, "disagree": 0}, "on_each_pair's_order": {"agree": 3, "disagree": 0}, "mean_difference": -0.07, "mean_absolute_difference_as_percent_of_the_mean_size": 5.8, "mean_absolute_difference_in_changes_between_members_as_percent_of_their_mean_size": 6.9}, "r²SCAN-D4 against ωB97M-V": {"on_each_member's_sign": {"agree": 3, "disagree": 0}, "on_each_pair's_order": {"agree": 3, "disagree": 0}, "mean_difference": -0.04, "mean_absolute_difference_as_percent_of_the_mean_size": 6.7, "mean_absolute_difference_in_changes_between_members_as_percent_of_their_mean_size": 9.3}, "B2GP-PLYP-D3(BJ) against ωB97M-V": {"on_each_member's_sign": {"agree": 3, "disagree": 0}, "on_each_pair's_order": {"agree": 3, "disagree": 0}, "mean_difference": -0.01, "mean_absolute_difference_as_percent_of_the_mean_size": 1.9, "mean_absolute_difference_in_changes_between_members_as_percent_of_their_mean_size": 2.0}, "CCSD(T) against ωB97M-V": {"on_each_member's_sign": {"agree": 3, "disagree": 0}, "on_each_pair's_order": {"agree": 3, "disagree": 0}, "mean_difference": 0.04, "mean_absolute_difference_as_percent_of_the_mean_size": 3.3, "mean_absolute_difference_in_changes_between_members_as_percent_of_their_mean_size": 4.1}}}]}